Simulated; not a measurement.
{"formula": "PbGaO(BO3)", "space_group": "Pnma", "property": "dielectric response", "method": {"name": "r²SCAN perturbation theory, at 0 K", "program": "dft", "known_error": "In our tests of r²SCAN on salts of Pb or Bi, without spin–orbit coupling, the static permittivity was typically 17% from the measured one and up to 68% (12 crystals), and no electronic permittivity under 10 was compared with a measurement."}, "notes": ["The indices and the reflectance, at normal incidence, hold well below the gap and above the vibrations, and the polarisability is by Clausius and Mossotti's relation. A single permittivity is a mean over directions, and the single index and the reflectance follow from the mean electronic permittivity. The principal indices are listed lowest first, and the birefringence is their spread.", "Tensors have x along a and y in the plane of a and b, and a Born tensor is that of the atom at its site's listed position, with a row for each direction of the field. An element's sites are numbered in the structure's order.", "The listed frequencies are harmonic, at Γ and transverse, with each degenerate set given once. Stability away from Γ wasn't calculated.", "The remaining notes are on the crystal's structure and ground state.", "The gap in r²SCAN is typically 20 to 30% too narrow, by our tests.", "With spin–orbit coupling a gap in r²SCAN is usually too narrow, so it needn't be nearer the real one than the gap without."], "structure": {"cell": {"a": 7.093, "b": 5.902, "c": 8.223}, "sites": [["Pb", "4c", 0.0692, 0.25, 0.3599], ["Ga", "4a", 0, 0, 0], ["B", "4c", 0.2761, 0.25, 0.7634], ["O", "4c", 0.1748, 0.25, 0.9063], ["O", "4c", 0.4004, 0.25, 0.3845], ["O", "8d", 0.1716, 0.5474, 0.1924]], "relaxed_in": "r²SCAN", "starting_structure": "a measured one from the Crystallography Open Database"}, "values": {"static_permittivity": 12.5, "electronic_permittivity": 4.05, "ionic_permittivity": 8.41, "refractive_index": 2.01, "principal_refractive_indices": [1.951, 2.016, 2.071], "birefringence": 0.12, "reflectance_below_the_gap": 0.113, "electronic_polarisability_Å3_per_formula_unit": 10.4, "static_permittivity_tensor": [[15.7, 0, 0], [0, 11.8, 0], [0, 0, 9.99]], "electronic_permittivity_tensor": [[3.81, 0, 0], [0, 4.29, 0], [0, 0, 4.06]], "born_charges_e": [{"site": "Pb", "mean": 2.98, "tensor": [[3.5, 0, 0.49], [0, 2.65, 0], [0.28, 0, 2.79]]}, {"site": "Ga", "mean": 3.31, "tensor": [[2.95, 0.14, -0.08], [0.12, 3.37, 0.09], [-0.03, 0.06, 3.61]]}, {"site": "B", "mean": 2.25, "tensor": [[1.31, 0, -1.29], [0, 3.45, 0], [-0.88, 0, 2.01]]}, {"site": "O1", "mean": -2.0, "tensor": [[-2.04, 0, 0.97], [0, -1.81, 0], [0.74, 0, -2.16]]}, {"site": "O2", "mean": -2.26, "tensor": [[-2.63, 0, 0.4], [0, -1.82, 0], [0.11, 0, -2.32]]}, {"site": "O3", "mean": -2.14, "tensor": [[-1.55, -0.51, -0.41], [-0.68, -2.92, 0.1], [-0.22, -0.05, -1.96]]}], "infrared_active_frequencies_cm-1": [71, 79, 84, 103, 137, 140, 165, 176, 206, 237, 241, 255, 293, 307, 308, 311, 318, 335, 366, 378, 434, 472, 567, 601, 601, 634, 648, 650, 706, 724, 946, 953, 1235, 1258, 1260], "permittivity_that_each_adds": [0.0, 0.59, 0.14, 1.58, 0.71, 0.02, 0.15, 0.26, 0.09, 0.03, 0.31, 0.54, 0.97, 0.36, 1.05, 0.01, 0.06, 0.22, 0.38, 0.0, 0.08, 0.09, 0.11, 0.05, 0.14, 0.0, 0.01, 0.0, 0.04, 0.02, 0.0, 0.0, 0.24, 0.06, 0.09], "other_optical_frequencies_cm-1": [55, 56, 72, 74, 96, 97, 102, 114, 144, 171, 195, 201, 202, 203, 235, 281, 282, 286, 301, 302, 315, 346, 346, 362, 379, 387, 458, 516, 517, 547, 578, 581, 639, 649, 652, 667, 680, 706, 733, 940, 954, 1224, 1226, 1230, 1233, 1314], "highest_polar_longitudinal_frequency_cm-1": 1341}, "ground_state": {"method": "r²SCAN", "program": "dft", "energy_above_hull_meV_per_atom": 0, "magnetic_order": "none"}, "notes_on_the_results": {"notes": ["Of the 8.41 that the ions add to the mean permittivity, 1.58 comes from the vibration at 103 cm⁻¹ (kinetic energy 42% Pb, 31% Ga and 23% O), 1.05 from that at 308 cm⁻¹ (68% O and 22% Ga) and 0.97 from that at 293 cm⁻¹ (48% Ga and 47% O). The lowest vibration that adds 0.1 or more is at 79 cm⁻¹ (84% Pb), and adds 0.59. The polar vibrations' mean frequency, weighted by what each adds and taken over inverse squares, is 152 cm⁻¹.", "The lowest optical vibration's kinetic energy is 92% Pb, and the highest one's 71% B and 29% O.", "The structure's symmetry forbids piezoelectricity."]}, "run_times": {"this_property": ["r²SCAN DFPT Γ-point phonons, permittivity and Born charges with their ground state (28 atoms, 36 k-points, further k-points of its own for the field's response): 65 s on 16 vCPUs (AMD EPYC)."]}}